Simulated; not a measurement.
{"formula": "LaCuO2", "space_group": "R-3m", "property": "the optical frequencies, with the atoms that move in each", "method": {"name": "lattice dynamics at Γ, starting from the crystal as relaxed in optB86b-vdW", "program": "VASP 6.6.1", "run_in": "optB86b-vdW", "as_run": ["VASP calculated the vibrations at Γ from displacements in optB86b-vdW, for the relaxed crystal."], "in_general": "The harmonic frequencies at the zone centre of the primitive cell are calculated in the ground state's own method and magnetic order, for a metal or an insulator. They leave out the longitudinal shift, anharmonicity and the rest of the zone, so they can't show that a crystal is stable. Against 15 or more crystals' measurements, r²SCAN's and HSE06's highest frequency was typically 2 or 3% off, more if soft. Our DFT code gives the force constants, or VASP the forces on displaced atoms, from which our own scripts take them. The scripts impose the crystal's symmetry and the acoustic sum rule, and find the modes."}, "notes": ["VASP calculated the vibrations at Γ from displacements in optB86b-vdW, for the relaxed crystal."], "values": {"lowest_optical_vibration_at_Γ_in_cm⁻¹": 112, "highest_vibration_at_Γ_without_the_longitudinal_shift_in_cm⁻¹": 635}, "structure": {"cell": {"a": 3.837, "c": 16.966}, "sites": [["La", "3a", 0, 0, 0], ["Cu", "3b", 0, 0, 0.5], ["O", "6c", 0, 0, 0.3934]], "relaxed_in": "optB86b-vdW", "starting_structure": "a measured one from the Crystallography Open Database"}, "notes_on_the_results": {"notes": ["Optical vibrations at Γ in cm⁻¹, each with the element that has the largest share of its kinetic energy: 112 (×2, 69% Cu), 193 (43% Cu), 281 (×2, 86% O), 300 (×2, 100% O), 602 (70% O), 635 (100% O). In a polar crystal these are the transverse frequencies.", "Each element's frequency in cm⁻¹, if one of its atoms moved in every primitive cell, all in step, with the other atoms held, as a root mean square over sites and directions: La 113, Cu 223 and O 404. That leaves out the forces between an atom and its own copies, the nearest 3.8 Å away, so an atom that moved alone could be far faster. The root mean square of all the frequencies at Γ, with the three acoustic ones as zero, is 312 cm⁻¹."]}, "run_times": {"this_calculation": ["VASP, optB86b-vdW forces in one displaced cell for Γ phonons, 6 runs (4 atoms, 196 k-points): 57 to 99 s each on 16 vCPUs, summing to 8.1 min."]}}